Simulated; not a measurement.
{"formula": "Sc6As2PSe3", "space_group": "C2/m", "property": "relaxed structure and formation energy", "method": {"name": "r²SCAN", "program": "dft", "known_error": "On compounds other than oxides and halides in our tests, it missed measured formation enthalpies by 0.06 eV per atom and volumes by 1.6% on average. Its competing phases and elements may have used any of our builds. Put on one zero, their energies agreed within 0.13 meV per atom in nine of ten, but about one magnetic run in fifty ended in another state."}, "notes": ["A learned potential took the relaxation's first steps, and DFT finished it. No distortion of lower symmetry was looked for, except any that an order of spins or orbitals brings, so the crystal may be unstable against one.", "The hull is built from a list of measured and predicted phases of these elements, in the same method. Most of those were relaxed by a learned potential and then loosely by DFT, which in a few left the potential's cell as it was.", "In our tests the cohesive energies of 22 transition metals missed by 0.4 eV per atom on average, and a compound carries its elements' errors in proportion.", "The states at the Fermi level are averaged over about 0.1 eV.", "A label such as Sc1 counts that element's sites, in the structure's order.", "The formation energy is relative to hcp Sc (ferromagnetic in r²SCAN, unlike the real metal; the moments lower that metal by about 40 meV per Sc atom), black As (not its usual form), black P (measured enthalpies usually start from red P or else from white P, which lies higher) and trigonal Se.", "Our list of phases has no other structure of this formula, so none was compared."], "structure": {"cell": {"a": 16.838, "b": 3.836, "c": 7.736, "beta": 103.83}, "sites": [["Sc", "4i", 0.1588, 0, 0.0866], ["Sc", "4i", 0.1686, 0, 0.5745], ["Sc", "4i", 0.4978, 0, 0.7688], ["As", "4i", 0.3333, 0, 0.6673], ["P", "2a", 0, 0, 0], ["Se", "2c", 0, 0, 0.5], ["Se", "4i", 0.3323, 0, 0.1669]], "relaxed_in": "r²SCAN", "before_relaxation": {"source": "a calculated one from the Alexandria database", "space_group": "C2/m", "cell": {"a": 16.893, "b": 3.844, "c": 7.746, "beta": 103.87}, "sites": [["Sc", "4i", 0.1583, 0, 0.0856], ["Sc", "4i", 0.1683, 0, 0.5751], ["Sc", "4i", 0.4979, 0, 0.7685], ["As", "4i", 0.3331, 0, 0.6674], ["P", "2a", 0, 0, 0], ["Se", "2c", 0, 0, 0.5], ["Se", "4i", 0.3321, 0, 0.1666]]}}, "values": {"formation_energy_eV_per_atom": -1.79, "energy_above_hull_meV_per_atom": 8, "cohesive_energy_eV_per_atom": 5.2, "band_gap_eV": 0.0, "states_at_fermi_level_per_eV_per_atom": 0.39, "unenhanced_sommerfeld_coefficient_mJ_per_K2_per_mol_of_atoms": 0.93, "density_g_per_cm3": 4.71, "volume_Å3_per_atom": 20.22, "magnetic_order": "none", "dimensions_of_bonding": 3, "is_polar": false, "nearest_neighbours_Å": {"Sc–P": 2.6, "Sc–As": 2.67, "Sc–Se": 2.76}, "neighbours": {"Sc1": "1 P at 2.60 Å, 2 As at 2.68 Å, 3 Se (2 at 2.77 and 1 at 2.84 Å) and 7 Sc at 3.65 to 3.84 Å [ScPAs₂Se₃ octahedron, angles 86 to 93°]", "Sc2": "3 As (2 at 2.67 and 1 at 2.69 Å) and 3 Se (1 at 2.76 and 2 at 2.77 Å) [ScAs₃Se₃ octahedron]", "Sc3": "2 P at 2.62 Å, 1 As at 2.69 Å, 3 Se (1 at 2.78 and 2 at 2.84 Å) and 9 Sc at 3.56 to 3.88 Å [ScP₂AsSe₃ octahedron, angles 85 to 94°]", "As": "6 Sc (2 at 2.67, 2 at 2.68 and 2 at 2.69 Å)", "P": "6 Sc (2 at 2.60 and 4 at 2.62 Å)", "Se1 and Se2": "6 Sc at 2.76 to 2.84 Å"}, "lowest_mixture_of_other_formulas": [{"formula": "Sc2AsSe", "space_group": "P6_3/mmc", "share_of_atoms": 0.667, "formation_energy_eV_per_atom": -1.767, "structure_is_from": "Alexandria"}, {"formula": "Sc2PSe", "space_group": "P6_3/mmc", "share_of_atoms": 0.333, "formation_energy_eV_per_atom": -1.861, "structure_is_by_analogy": true}], "energy_above_that_mixture_meV_per_atom": 8}, "notes_on_the_results": {"notes": ["Through its 2 As, 1 P and 3 Se, Sc1 shares edges with 12 Sc, and corners with 6 Sc (Sc–P/As/Se–Sc 177 to 180°). Through its 3 As and 3 Se, Sc2 shares edges with 12 Sc, and corners with 6 Sc (Sc–As/Se–Sc 177 to 180°). Through its 1 As, 2 P and 3 Se, Sc3 shares edges with 12 Sc, and corners with 6 Sc (Sc–P/As/Se–Sc 178 to 180°).", "No lower state came from starting with parallel spins."]}, "run_times": {"relaxation_and_ground_state": ["The learned potential PET-MAD, first guess at the structure, which DFT may not use (12 atoms): 11 s on 4 vCPUs (AMD EPYC).", "r²SCAN single point, 2 runs (12 atoms): 14 s (135 k-points, light settings) and 15 s (36 k-points, spin-polarised) on 4 vCPUs (AMD EPYC).", "r²SCAN single point, 3 runs (12 atoms): from 8 s (135 k-points, spin-polarised, light settings) to 11 s (392 k-points) on 16 vCPUs (AMD EPYC), summing to 29 s.", "r²SCAN relaxation (12 atoms, 160 k-points, 5 steps): 14 s on 16 vCPUs (AMD EPYC).", "r²SCAN single point with band energies (12 atoms, 200 k-points, bands at 282 k-points): 16 s on 16 vCPUs (AMD EPYC).", "Together these used 18 vCPU-minutes."]}}